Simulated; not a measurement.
{"material": "amorphous SiO₂/largely crystalline HfO₂ with an oxide layer of 50% Ba and 50% In, at 3.6×10¹⁴ cations/cm²", "family": "thinner and thicker dipole layers between amorphous silica and largely crystalline hafnia", "design": {"dopant": "Ba", "codopant": "In", "share": 50, "cations": 4}, "added_cations_1e14_per_cm2": {"Ba": 1.81, "In": 1.81}, "method": "Learned potentials made this structure. NEP89 quenched the two films, and PET-MAD relaxed them, and then, with every mass set to 25 u, melted the middle of the stack at 5000 K, held it at 3200 K for 4.5 ps, cooled it to 1400 K in 9 ps and then to 100 K, and relaxed it. r²SCAN at 500 eV (PAW, Γ point, dipole correction) then relaxed it for up to 12 steps, towards 0.12 eV/Å. Atoms tagged 0 stayed where the potentials put them, and those tagged 2 moved as one body. The undoped stacks' and crystalline oxides' values were calculated beforehand in the DFT code, with the same PAW files. A threshold shift is the vacuum step of a blank, which is the same stack with a layer of HfO₂, less this stack's. The blank's layer has as many cations as this one. What HSE06 adds to the blank is taken from a blank with eight. No cell was tested for whether bonds still join the silica to the hafnia.", "check_against_measurements": "At this dose the method failed its check. With La, Al and Y, mean shifts from the blank were 0.165 V off, where predicting no shift gives 0.166, though the three came out in the measured order. From the stack with no layer, which wasn't the check's zero, they were 0.05 V off. The measured values were interpolated or scaled from other doses, and the other elements and quantities are unchecked at this one. No measured shift was compared for Ba. No measured shift was compared for In.", "limits": "There is no silicon channel, gate metal or fixed charge, and the layer was put at the interface by hand. The potentials have no explicit long-range electrostatics. PET-MAD's energies favour large dipoles more than r²SCAN's do, so it probably exaggerates differences between layers. The slab's free faces can set its gap. The melt's height is fixed by an assumed volume for each oxide, which the added thickness mostly repeats.", "note": "This is one small glass. Its step scatters from glass to glass by 0.6 to 1.2 V, depending on the layer, so only the mean of many is a prediction. A state's shares are as the DFT code divides it among the atoms, and another division would give other shares.", "zero_of_the_shifts": "The blank only adds HfO₂ to HfO₂, which should shift nothing, yet its vacuum step lies 0.21 ± 0.05 V from that of the stack with no layer, for an unknown cause. So the zero of these shifts is unsure by about that much, and those from the blank were mostly more negative than the measured ones.", "threshold_shift_of_all_cells_V": {"mean": -0.468, "standard_error": 0.082, "cells": 128, "mean_from_the_stack_with_no_layer": -0.255}, "r2SCAN": {"vacuum_step_hafnia_less_silica_eV": -1.312, "slab_gap_eV": 3.518, "highest_filled_state_shares": {"Si": 0.03, "O": 0.95, "Hf": 0.01, "In": 0.0, "Ba": 0.01}, "lowest_empty_state_shares": {"Si": 0.03, "O": 0.55, "Hf": 0.17, "In": 0.23, "Ba": 0.02}, "threshold_shift_V": 0.15, "largest_force_left_eV_per_angstrom": 0.11, "dopants": {"Ba": {"effective_coordination_number": 5.77, "oxygen_bond_angstrom": 2.752, "share_of_its_oxygens_on_Si": 0.46, "share_of_its_oxygens_on_Hf": 0.77}, "In": {"effective_coordination_number": 4.58, "oxygen_bond_angstrom": 2.098, "share_of_its_oxygens_on_Si": 0.3, "share_of_its_oxygens_on_Hf": 0.8}}, "Si_O_Si_bridges": 44, "oxygens_on_one_Si": 8, "O_O_bonds": 0}, "structure_from_the_learned_potentials": {"cell_angstrom": [10.5, 10.5, 28.0], "elements": "Si Si O O Si O O Si O Si Si Si O O O O Si Si O O O O Si O O O O O Si O Si O O O O O Si O Si O Si O O O O O O O O O Si O Si Si Si Si O Si O O O O O Si Si O O O O O O Si O Hf O Hf O O O O O O O O O Hf O Hf Hf O O O O O O Hf Hf O Hf Hf O O O O O O Hf Hf O Hf Hf Hf O O Hf O Hf O O Hf O Hf O O Hf Hf O Hf O O O O O O Hf O O O O Hf O Hf O O O O In O O In Ba Ba O", "tags": "011000010001101000101101010110100101011010111000000101110001111011010101222121111121211212211212111121122221112122212222222212112221112211221111111111111", "positions_angstrom": [[4.136, 7.156, 6.344], [7.122, 9.684, 12.119], [7.576, 1.936, 10.635], [8.192, 3.64, 8.663], [0.783, 10.255, 5.996], [3.46, 0.611, 9.028], [5.888, 6.121, 8.563], [4.057, 6.236, 11.683], [10.328, 5.417, 7.941], [1.398, 2.364, 6.49], [1.23, 7.497, 5.915], [5.281, 7.722, 13.876], [8.241, 9.002, 11.183], [1.045, 3.868, 6.066], [2.586, 2.889, 9.967], [9.166, 0.664, 8.861], [3.33, 0.616, 7.421], [4.938, 7.411, 8.96], [3.904, 8.605, 14.024], [4.761, 0.127, 6.882], [6.154, 2.071, 12.892], [5.881, 7.476, 15.316], [5.347, 4.935, 7.541], [3.131, 1.16, 11.755], [4.253, 4.158, 8.45], [6.398, 8.543, 13.01], [7.31, 9.97, 7.097], [1.381, 6.644, 9.865], [9.255, 7.748, 11.076], [4.71, 5.647, 6.225], [8.443, 3.23, 10.208], [0.608, 2.029, 7.871], [0.932, 1.259, 5.361], [1.057, 0.741, 10.124], [3.703, 7.352, 7.903], [4.11, 4.755, 11.092], [5.804, 9.42, 7.166], [5.129, 2.513, 10.384], [8.843, 5.045, 12.593], [8.168, 1.87, 6.716], [10.459, 1.549, 9.269], [9.794, 10.191, 6.593], [0.206, 8.073, 11.747], [5.998, 0.04, 11.317], [2.549, 6.647, 12.131], [0.265, 6.257, 5.472], [1.03, 7.616, 7.545], [5.348, 8.243, 6.098], [2.071, 10.156, 7.015], [5.714, 8.797, 8.669], [7.937, 3.423, 7.089], [9.995, 2.758, 10.241], [8.584, 0.428, 7.34], [2.593, 1.273, 10.241], [4.023, 3.622, 9.957], [1.657, 7.595, 11.155], [6.418, 3.913, 6.912], [10.377, 4.962, 6.379], [2.784, 7.264, 5.488], [4.592, 7.26, 10.528], [2.476, 8.952, 10.957], [8.09, 4.351, 11.3], [8.151, 2.388, 14.694], [0.256, 6.779, 8.71], [6.141, 1.688, 11.312], [8.692, 6.634, 12.094], [2.973, 2.084, 6.792], [9.457, 7.388, 9.498], [0.846, 8.879, 5.145], [8.032, 5.169, 14.025], [8.918, 4.305, 6.134], [7.102, 1.357, 14.036], [3.531, 0.332, 22.791], [10.151, 7.329, 21.327], [6.017, 2.08, 21.027], [8.534, 5.466, 18.539], [6.014, 5.579, 21.034], [7.322, 7.11, 18.901], [5.648, 3.818, 15.154], [1.105, 7.622, 15.423], [4.959, 6.384, 13.016], [6.711, 9.016, 17.449], [0.765, 9.078, 21.035], [9.879, 7.356, 19.168], [0.763, 5.58, 21.04], [0.424, 7.365, 17.368], [9.834, 5.62, 16.917], [2.238, 2.08, 22.419], [5.852, 0.321, 17.077], [8.779, 3.828, 22.796], [8.74, 2.085, 20.832], [9.945, 3.908, 19.186], [9.757, 0.219, 19.202], [3.493, 2.087, 20.835], [7.823, 3.634, 17.72], [10.15, 3.83, 21.324], [3.585, 2.048, 18.796], [2.642, 3.616, 17.954], [7.466, 4.113, 15.661], [9.092, 2.057, 18.47], [6.015, 9.079, 21.032], [4.426, 5.583, 17.001], [7.316, 5.88, 16.75], [3.491, 9.078, 20.838], [3.529, 3.829, 22.794], [8.737, 5.579, 20.839], [2.237, 5.578, 22.424], [3.297, 9.41, 18.759], [7.559, 0.782, 18.004], [8.459, 9.12, 18.653], [2.236, 9.078, 22.422], [2.508, 8.969, 15.598], [8.779, 0.332, 22.786], [8.778, 7.33, 22.797], [7.486, 9.078, 22.42], [9.398, 8.676, 16.987], [10.154, 0.33, 21.319], [6.338, 3.828, 22.845], [3.488, 5.579, 20.837], [7.488, 2.08, 22.416], [3.528, 7.329, 22.792], [4.903, 0.33, 21.321], [6.34, 0.332, 22.845], [1.088, 3.828, 22.851], [3.471, 5.464, 18.781], [7.486, 5.578, 22.422], [4.519, 1.984, 16.977], [3.956, 3.781, 16.136], [1.09, 0.331, 22.845], [1.088, 7.332, 22.855], [6.338, 7.33, 22.848], [4.177, 9.434, 16.875], [4.858, 0.325, 19.111], [10.25, 2.334, 16.892], [4.9, 3.829, 21.32], [8.74, 9.076, 20.837], [4.688, 3.847, 19.283], [4.431, 7.357, 19.01], [0.766, 2.081, 21.032], [4.9, 7.327, 21.321], [6.239, 0.587, 15.158], [5.916, 7.168, 17.38], [2.168, 3.795, 15.374], [2.286, 0.588, 18.807], [1.901, 10.4, 14.433], [1.839, 8.78, 17.582], [2.918, 9.912, 12.674], [7.908, 0.15, 13.195], [10.259, 4.433, 12.863], [0.787, 4.091, 17.142], [0.474, 2.36, 13.978], [8.639, 7.695, 14.737], [1.699, 5.963, 18.128]]}, "structure_after_r2SCAN": {"cell_angstrom": [10.5, 10.5, 28.0], "elements": "Si Si O O Si O O Si O Si Si Si O O O O Si Si O O O O Si O O O O O Si O Si O O O O O Si O Si O Si O O O O O O O O O Si O Si Si Si Si O Si O O O O O Si Si O O O O O O Si O Hf O Hf O O O O O O O O O Hf O Hf Hf O O O O O O Hf Hf O Hf Hf O O O O O O Hf Hf O Hf Hf Hf O O Hf O Hf O O Hf O Hf O O Hf Hf O Hf O O O O O O Hf O O O O Hf O Hf O O O O In O O In Ba Ba O", "tags": "011000010001101000101101010110100101011010111000000101110001111011010101222121111121211212211212111121122221112122212222222212112221112211221111111111111", "positions_angstrom": [[4.136, 7.156, 6.344], [7.132, 9.719, 12.048], [7.571, 1.915, 10.588], [8.192, 3.64, 8.663], [0.783, 10.255, 5.996], [3.46, 0.611, 9.028], [5.888, 6.121, 8.563], [4.048, 6.232, 11.674], [10.328, 5.417, 7.941], [1.398, 2.364, 6.49], [1.23, 7.497, 5.915], [5.312, 7.759, 13.8], [8.267, 9.054, 11.123], [1.045, 3.868, 6.066], [2.569, 2.9, 9.942], [9.166, 0.664, 8.861], [3.33, 0.616, 7.421], [4.938, 7.411, 8.96], [3.936, 8.642, 13.942], [4.761, 0.127, 6.882], [6.15, 2.102, 12.83], [5.933, 7.545, 15.233], [5.347, 4.935, 7.541], [3.138, 1.164, 11.724], [4.253, 4.158, 8.45], [6.425, 8.554, 12.914], [7.31, 9.97, 7.097], [1.357, 6.606, 9.875], [9.246, 7.777, 11.027], [4.71, 5.647, 6.225], [8.436, 3.217, 10.198], [0.608, 2.029, 7.871], [0.932, 1.259, 5.361], [1.055, 0.739, 10.119], [3.703, 7.352, 7.903], [4.09, 4.748, 11.093], [5.804, 9.42, 7.166], [5.118, 2.519, 10.344], [8.825, 5.078, 12.523], [8.168, 1.87, 6.716], [10.456, 1.549, 9.266], [9.794, 10.191, 6.593], [0.186, 8.051, 11.749], [5.982, 0.051, 11.262], [2.542, 6.633, 12.133], [0.265, 6.257, 5.472], [1.03, 7.616, 7.545], [5.348, 8.243, 6.098], [2.071, 10.156, 7.015], [5.714, 8.797, 8.669], [7.937, 3.423, 7.089], [9.989, 2.751, 10.245], [8.584, 0.428, 7.34], [2.588, 1.288, 10.22], [4.009, 3.628, 9.95], [1.636, 7.564, 11.156], [6.418, 3.913, 6.912], [10.377, 4.962, 6.379], [2.784, 7.264, 5.488], [4.57, 7.256, 10.518], [2.443, 8.922, 10.918], [8.048, 4.324, 11.288], [8.178, 2.432, 14.592], [0.256, 6.779, 8.71], [6.129, 1.694, 11.26], [8.633, 6.645, 11.986], [2.973, 2.084, 6.792], [9.466, 7.438, 9.451], [0.846, 8.879, 5.145], [8.044, 5.222, 13.962], [8.918, 4.305, 6.134], [7.119, 1.4, 13.956], [3.556, 0.385, 22.665], [10.176, 7.383, 21.202], [6.042, 2.134, 20.902], [8.561, 5.532, 18.432], [6.04, 5.633, 20.909], [7.328, 7.152, 18.814], [5.695, 3.837, 15.081], [1.153, 7.646, 15.315], [4.975, 6.399, 12.987], [6.752, 9.068, 17.362], [0.79, 9.132, 20.909], [9.898, 7.4, 19.038], [0.788, 5.634, 20.915], [0.453, 7.406, 17.244], [9.85, 5.678, 16.78], [2.263, 2.134, 22.294], [5.877, 0.361, 16.988], [8.804, 3.882, 22.67], [8.765, 2.139, 20.706], [9.985, 3.966, 19.06], [9.788, 0.275, 19.07], [3.518, 2.14, 20.71], [7.846, 3.682, 17.633], [10.175, 3.883, 21.199], [3.598, 2.098, 18.67], [2.654, 3.666, 17.84], [7.499, 4.151, 15.587], [9.125, 2.113, 18.344], [6.04, 9.132, 20.906], [4.45, 5.629, 16.883], [7.338, 5.926, 16.659], [3.516, 9.131, 20.713], [3.554, 3.883, 22.668], [8.762, 5.632, 20.713], [2.262, 5.632, 22.298], [3.327, 9.455, 18.646], [7.589, 0.847, 17.876], [8.497, 9.183, 18.529], [2.262, 9.132, 22.297], [2.538, 9.002, 15.514], [8.804, 0.386, 22.66], [8.803, 7.383, 22.672], [7.511, 9.132, 22.294], [9.433, 8.731, 16.868], [10.179, 0.384, 21.193], [6.363, 3.882, 22.72], [3.513, 5.632, 20.712], [7.513, 2.134, 22.29], [3.553, 7.382, 22.667], [4.928, 0.384, 21.195], [6.365, 0.385, 22.72], [1.113, 3.882, 22.726], [3.494, 5.514, 18.658], [7.511, 5.632, 22.297], [4.528, 2.016, 16.854], [3.977, 3.821, 16.019], [1.116, 0.384, 22.72], [1.113, 7.385, 22.729], [6.363, 7.384, 22.722], [4.216, 9.457, 16.772], [4.883, 0.381, 18.991], [10.265, 2.401, 16.751], [4.925, 3.883, 21.194], [8.765, 9.129, 20.712], [4.708, 3.894, 19.153], [4.454, 7.403, 18.9], [0.791, 2.135, 20.906], [4.926, 7.381, 21.196], [6.268, 0.629, 15.077], [5.944, 7.22, 17.288], [2.193, 3.85, 15.248], [2.316, 0.629, 18.687], [1.887, 10.429, 14.368], [1.862, 8.818, 17.486], [2.887, 9.913, 12.61], [7.917, 0.197, 13.11], [10.251, 4.486, 12.776], [0.81, 4.156, 17.004], [0.489, 2.398, 13.899], [8.67, 7.717, 14.644], [1.719, 6.005, 18.011]]}, "run_times": ["melt and quench of 2 cells with the learned potential PET-MAD, 64 runs (153 atoms): 2,117 to 4,718 s each on 4 vCPUs (AMD EPYC, Intel Xeon).", "r²SCAN relaxation, 128 runs (153 atoms): 93 to 873 s each on 16 vCPUs (AMD EPYC, Intel Xeon).", "HSE06 single point, 4 runs (153 atoms): 339 to 853 s each on 16 vCPUs (AMD EPYC, Intel Xeon)."]}